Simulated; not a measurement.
{"material": "amorphous Al₇₅Te₂₅ oxide", "family": "optical oxide films and glasses", "design": {"base": "Al", "second": "Te", "second_percent": 25, "third": null, "third_percent": 0, "fourth": null, "fourth_percent": 0}, "nominal_atomic_percent": {"Al": 28.57, "O": 61.9, "Te": 9.52}, "method": "One cell of this glass, which learned potentials quenched from the melt and DFT then relaxed. One cell's values scatter about the glass's. Springs kept the hot anions from pairing. So fast a quench leaves more disorder than a real glass has, and the composition may really crystallise or unmix. VASP then calculated the cells in r²SCAN+rVV10 at one k-point, without spin. A cell counts as relaxed if no force is over 0.15 eV/Å. A learned potential proposes how the ions follow a strain or a field, and directions in which it slides are pinned. That can leave one cell's modulus a fifth too high. The moduli are Voigt's averages, an upper bound. Neighbours are counted within 1.32 times the cation's usual distance to its three nearest anions, and their means are over the cations. The mean bond length averages each kind of bond's median. The formation energy is from the elements' crystals and molecules, whose runs had their own cutoff and k-meshes, with no correction. The electrons' responses are plain r²SCAN's. The spectrum is of independent electrons on a finer mesh, with the empty bands raised by HSE06's shift. Tauc's line is fitted where α is 30,000 to 200,000 per cm, and no gap is given where it ends well below the cells' lowest transitions. The index is at 633 nm, from ε∞ in a finite field, with that spectrum's dispersion.", "check_against_measurements": {"summary": "Against measurements on dense films and bulk glasses of oxides and oxynitrides, this method's mean error, and its root-mean-square error in a change, were: density 1% low and 5% (45 cases); Young's modulus 18% low and 21% (29 cases); index 1% high and 3% (34 cases); dielectric constant κ 3% low and 37% (76 cases); Tauc gap 13% low and 23% (31 cases, and 1 with no value). Over amorphous materials of all sorts, they were 1% high and 2% for 50 bond lengths, and 1% high and 13% for 53 coordination numbers. No formation energy or thermal conductivity was compared.", "properties": {"density": {"bar": "met", "least_change_taken_as_resolved": "12%"}, "Young's modulus": {"bar": "missed, with an error in a change of 21% (23% among films), against a bar of 11% and 64% for predicting no change", "least_change_taken_as_resolved": "26%"}, "refractive index": {"bar": "missed, with an error in a change of 4.1% among films, against a bar of 3.5% and 19% for predicting no change", "least_change_taken_as_resolved": "7%"}, "dielectric constant κ": {"bar": "missed, with an error in a change of 37% (45% among films), against a bar of 15% and 90% for predicting no change", "least_change_taken_as_resolved": "57%"}, "Tauc gap": {"bar": "missed, with an error in a change of 23%, against a bar of 9% and 39% for predicting no change", "least_change_taken_as_resolved": "26%"}, "mean bond length": {"bar": "missed, with an error in a change of 2.7% among films, against a bar of 2% and 22% for predicting no change", "least_change_taken_as_resolved": "4%"}, "mean coordination number": {"bar": "missed, with an error in a change of 13% (15% among films), against a bar of 10% and 69% for predicting no change", "least_change_taken_as_resolved": "17%"}}}, "atoms_in_the_cell": {"Al": 28, "O": 60, "Te": 9}, "density_g_per_cm3": 4.06, "youngs_modulus_gpa": 121.307, "mean_coordination": 4.432, "mean_bond_length_angstrom": 1.841, "formation_energy_ev_per_atom": -2.614, "static_dielectric_constant": 10.822, "refractive_index": 1.841, "tauc_gap_ev": 4.283, "bulk_modulus_gpa": 86.298, "shear_modulus_gpa": 47.92, "electronic_dielectric_constant": 3.288, "hse06_gap_between_levels_at_gamma_ev": 4.52, "failures": [], "structure_from_the_learned_potential": {"cubic_cell_side_angstrom": 10.501, "positions_angstrom": {"Al": [[10.434, 6.244, 4.063], [2.352, 0.42, 4.438], [7.417, 10.189, 1.321], [0.859, 8.479, 3.172], [6.312, 4.678, 6.478], [7.381, 4.821, 3.572], [9.77, 9.242, 0.067], [3.235, 3.9, 7.31], [2.613, 5.885, 2.398], [6.274, 3.37, 9.299], [1.816, 0.864, 7.748], [2.493, 6.467, 5.607], [4.92, 1.976, 5.556], [4.574, 9.201, 5.897], [3.225, 8.152, 8.465], [4.831, 0.136, 0.727], [3.502, 2.577, 9.636], [4.834, 6.35, 4.447], [3.25, 5.783, 10.164], [0.354, 4.628, 1.313], [4.394, 8.931, 2.761], [5.842, 6.019, 1.693], [8.702, 7.117, 1.78], [6.251, 2.781, 1.341], [7.633, 1.351, 3.641], [8.263, 4.982, 10.406], [2.203, 8.511, 0.853], [10.196, 0.241, 5.313]], "O": [[4.139, 5.902, 1.212], [6.379, 10.498, 10.292], [2.075, 7.367, 7.316], [9.809, 7.596, 3.078], [0.863, 9.866, 4.17], [6.344, 1.608, 4.729], [10.394, 3.704, 7.123], [5.044, 3.041, 10.44], [9.118, 0.372, 0.143], [6.341, 2.074, 8.148], [1.353, 0.765, 6.022], [7.27, 1.43, 1.896], [4.533, 0.534, 6.594], [7.931, 9.982, 3.291], [3.29, 5.597, 4.053], [4.056, 7.409, 5.64], [9.477, 1.293, 4.053], [0.923, 5.325, 2.957], [8.343, 8.572, 0.881], [4.406, 6.685, 8.925], [4.657, 8.877, 7.745], [4.711, 1.594, 1.901], [8.885, 5.235, 8.786], [10.101, 6.663, 6.964], [9.459, 5.722, 0.973], [6.291, 9.289, 5.525], [6.44, 6.514, 6.724], [6.24, 4.824, 8.368], [9.102, 9.328, 5.659], [1.889, 5.27, 0.761], [2.442, 2.287, 0.501], [10.384, 3.157, 2.266], [10.401, 3.5, 10.33], [6.125, 5.185, 4.747], [4.78, 3.601, 6.44], [3.472, 1.945, 4.499], [2.137, 4.971, 6.51], [10.192, 8.362, 9.097], [5.781, 9.661, 1.962], [7.789, 3.66, 6.392], [0.528, 1.24, 8.936], [2.329, 7.692, 2.438], [4.209, 0.704, 9.491], [1.124, 7.271, 4.802], [3.489, 9.594, 1.239], [0.6, 9.075, 1.222], [3.707, 9.674, 4.3], [7.513, 3.41, 0.042], [8.091, 3.186, 3.604], [3.284, 4.355, 9.059], [6.817, 6.074, 0.123], [6.123, 4.278, 2.277], [2.072, 9.645, 8.228], [9.248, 1.201, 6.61], [5.158, 7.335, 3.039], [2.482, 7.524, 9.973], [9.093, 5.207, 4.332], [2.837, 2.273, 7.944], [1.941, 1.119, 2.798], [7.408, 6.347, 2.612]], "Te": [[8.778, 2.648, 7.637], [6.288, 6.826, 8.583], [3.137, 2.507, 2.493], [9.935, 3.224, 4.104], [0.468, 8.476, 7.363], [0.206, 5.284, 8.155], [7.733, 8.6, 4.595], [5.745, 0.209, 8.302], [0.273, 1.658, 0.278]]}}, "structure_relaxed_by_dft": {"cubic_cell_side_angstrom": 10.541, "positions_angstrom": {"Al": [[10.471, 6.24, 4.049], [2.379, 0.424, 4.453], [7.307, 10.143, 1.438], [0.86, 8.497, 3.2], [6.33, 4.678, 6.492], [7.415, 4.834, 3.579], [9.791, 9.325, 0.082], [3.277, 3.923, 7.359], [2.628, 5.905, 2.399], [6.335, 3.35, 9.333], [1.887, 0.884, 7.746], [2.494, 6.49, 5.627], [4.956, 1.96, 5.585], [4.591, 9.221, 5.93], [3.233, 8.184, 8.503], [4.803, 0.127, 0.756], [3.541, 2.599, 9.689], [4.847, 6.36, 4.472], [3.257, 5.804, 10.205], [0.353, 4.654, 1.298], [4.3, 8.898, 2.778], [5.854, 6.023, 1.707], [8.727, 7.16, 1.788], [6.287, 2.771, 1.349], [7.658, 1.34, 3.651], [8.282, 5.006, 10.463], [2.17, 8.556, 0.843], [10.26, 0.258, 5.292]], "O": [[4.15, 5.893, 1.214], [6.371, 10.478, 10.393], [2.061, 7.428, 7.351], [9.852, 7.609, 3.079], [0.877, 9.9, 4.179], [6.395, 1.605, 4.767], [10.412, 3.821, 7.132], [5.102, 3.024, 10.47], [9.26, 0.451, 10.507], [6.395, 2.034, 8.206], [1.397, 0.76, 6.031], [7.291, 1.383, 1.897], [4.578, 0.517, 6.632], [7.891, 9.984, 3.323], [3.29, 5.632, 4.067], [4.061, 7.431, 5.659], [9.51, 1.269, 3.995], [0.937, 5.345, 2.941], [8.366, 8.664, 0.925], [4.421, 6.698, 8.96], [4.655, 8.904, 7.775], [4.735, 1.609, 1.912], [8.904, 5.277, 8.838], [10.132, 6.741, 7.053], [9.486, 5.762, 0.975], [6.314, 9.292, 5.564], [6.404, 6.507, 6.757], [6.268, 4.815, 8.406], [9.108, 9.436, 5.681], [1.876, 5.333, 0.745], [2.51, 2.342, 0.542], [10.404, 3.184, 2.243], [10.438, 3.53, 10.35], [6.147, 5.191, 4.757], [4.818, 3.597, 6.473], [3.524, 1.923, 4.516], [2.198, 5.011, 6.564], [10.27, 8.41, 9.178], [5.695, 9.668, 2.032], [7.821, 3.686, 6.42], [0.598, 1.362, 8.886], [2.365, 7.742, 2.447], [4.231, 0.697, 9.544], [1.114, 7.27, 4.807], [3.442, 9.647, 1.238], [0.568, 9.094, 1.248], [3.699, 9.681, 4.335], [7.558, 3.421, 0.051], [8.116, 3.179, 3.595], [3.315, 4.37, 9.113], [6.828, 6.085, 0.135], [6.166, 4.283, 2.278], [2.083, 9.702, 8.276], [9.367, 1.324, 6.533], [5.153, 7.328, 3.043], [2.509, 7.563, 10.02], [9.127, 5.204, 4.31], [2.924, 2.282, 7.975], [1.959, 1.141, 2.821], [7.431, 6.379, 2.62]], "Te": [[8.859, 2.693, 7.622], [6.29, 6.801, 8.615], [3.16, 2.516, 2.502], [9.959, 3.198, 4.065], [0.478, 8.543, 7.442], [0.174, 5.349, 8.226], [7.767, 8.629, 4.656], [5.759, 0.187, 8.376], [0.286, 1.672, 0.19]]}}, "run_times": ["melt and quench on the learned potential PET-MAD-S 1.6 (with VASP's single points, to correct its pressure), 6 runs (97 to 100 atoms): 5,083 to 8,747 s each on 4 vCPUs (AMD EPYC, Intel Xeon).", "r²SCAN+rVV10 relaxation in VASP, 6 runs (97 to 100 atoms): 267 to 523 s each on 16 vCPUs (AMD EPYC, Intel Xeon).", "r²SCAN response to a field in VASP, 4 runs (97 to 100 atoms): 989 to 1,216 s each on 16 vCPUs (AMD EPYC).", "r²SCAN+rVV10 force constants in VASP, 4 runs (97 to 100 atoms): 401 to 551 s each on 16 vCPUs (AMD EPYC).", "r²SCAN+rVV10 elastic constants in VASP, 6 runs (97 to 100 atoms): 519 to 956 s each on 16 vCPUs (AMD EPYC, Intel Xeon).", "HSE06 levels in VASP, 4 runs (97 to 100 atoms): 88 to 130 s each on 16 vCPUs (AMD EPYC, Intel Xeon).", "r²SCAN optical spectrum in VASP, 4 runs (97 to 100 atoms): 326 to 547 s each on 16 vCPUs (AMD EPYC, Intel Xeon)."]}